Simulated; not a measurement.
{"material": "MgCu₂ on AlSb(001)", "family": "metallic compounds on III–V and II–VI semiconductors", "design": {"semiconductor": "AlSb", "face": "(001)", "contact": "MgCu2"}, "name": "MgCu₂ on AlSb(001)", "semiconductor": "AlSb", "semiconductor_face": "(001)", "contact": "MgCu2", "contact_structure": "relaxed from COD 1524810", "contact_space_group": "Fd-3m", "spin": "none, so any magnetic order is left out", "terminating_element": null, "segregated_element": null, "method": "Periodic cells of alternating semiconductor and contact, each with two interfaces and its own orientation of the contact, which takes the strain. The learned potential PET-MAD chose each cell's endings and arrangement. Our DFT code then relaxed all but the semiconductor's middle in r²SCAN (PAW, 480 eV). A barrier joins r²SCAN's Fermi level to the bulk's HSE06 band edges through the electrostatic potential in that middle, with spin–orbit coupling in the valence edge. It and the interface energy are means of the cell's two interfaces. The interface energy is against the bulk semiconductor and the strained contact, whose strain energy is the learned potential's, at the chemical potentials given, which are in the middle of any range that is left free, and against the pure element for any added atoms. That with no reservoir has each cell at the potentials that favour it least, of those that the two crystals allow. A relaxation has settled once its forces are under 0.12 eV/Å and the next step promises under 0.03 eV, or once they are under 0.35 eV/Å and two steps have gained under 0.03 eV.", "check_against_measurements": {"summary": "This method failed its comparison with measurements on such contacts. Against 47 published barriers of cleanly laid contacts on III–V crystals, nearly all pure metals and two on an antimony-covered face, it was 0.30 eV off (root mean square), and 0.19 eV too low on average. The difference between two contacts on one crystal was 0.22 eV off, which is worse than the 0.17 eV of predicting none, though the difference between two semiconductors under one metal did beat that. These compounds, the ordered alloys and interface energies are unchecked. So these values are this method's, and aren't known to be a real contact's.", "properties": {}}, "notes": ["with one cell, the barrier is that of the arrangement found, and another search could give a different one", "every interface is clean and at 0 K; the search lets the outer 3 to 4 Å of each crystal mix, which for a reactive metal can take up most or all of the contact, as that may be only 11 Å thick", "the search is short and can miss the lowest arrangement, and the barriers have no image lowering or band bending", "the k-mesh is shifted to leave out the zone's centre, so states at a band's very edge aren't sampled; a negative barrier means that the Fermi level lies in the band, and its size is rough", "VASP supplied the band edges' small steps from the k-mesh to the true extrema, and the spin–orbit shift"], "caution": "Some of these results are doubtful; see the notes after them.", "electron_barrier_eV": 0.76, "hole_barrier_eV": 0.81, "hse06_band_gap_eV": 1.57, "interface_energy_J_per_m2": 0.74, "interface_energy_with_no_reservoir_J_per_m2": 0.97, "values_are": "means over the cells", "cells_without_a_result": 0, "barrier_standard_error_eV": 0.14, "barrier_standard_error_is": "from the 0.14 eV by which such a contact's cells usually scatter", "chemical_potentials_against_the_elements_eV": {"Al": -0.27, "Sb": -0.27, "Mg": -0.19, "Cu": -0.1}, "cells": [{"contact_face": "(100)", "contact_strains_percent": [-0.7, -0.7], "area_angstrom2": 95.5, "formula": "Al40Cu62Mg38Sb45", "electron_barrier_eV": 0.76, "hole_barrier_eV": 0.81, "interface_energy_J_per_m2": 0.74, "k_mesh": [4, 4, 1], "largest_force_eV_per_angstrom": 0.043, "relaxation_settled": true, "thickest_mixed_layer_angstrom": 0.0, "contact_atoms": 100, "contact_atoms_over_3.6_angstrom_from_the_semiconductors": 71, "structure_from_the_learned_potential": {"lattice_angstrom": [[4.37, 8.74, 0.0], [-8.74, 4.37, 0.0], [2.057, 4.29, 41.571]], "species": ["Cu", "Cu", "Cu", "Cu", "Cu", "Cu", "Cu", "Cu", "Mg", "Mg", "Mg", "Mg", "Cu", "Cu", "Cu", "Cu", "Cu", "Cu", "Cu", "Mg", "Mg", "Mg", "Mg", "Sb", "Mg", "Sb", "Sb", "Sb", "Sb", "Al", "Al", "Al", "Al", "Al", "Sb", "Sb", "Sb", "Sb", "Sb", "Al", "Al", "Al", "Al", "Al", "Sb", "Sb", "Sb", "Sb", "Sb", "Al", "Al", "Al", "Al", "Al", "Sb", "Sb", "Sb", "Sb", "Sb", "Al", "Al", "Al", "Al", "Al", "Sb", "Sb", "Sb", "Sb", "Sb", "Al", "Al", "Al", "Al", "Al", "Sb", "Sb", "Sb", "Sb", "Sb", "Al", "Al", "Al", "Al", "Al", "Sb", "Sb", "Sb", "Sb", "Sb", "Al", "Al", "Al", "Al", "Al", "Sb", "Sb", "Sb", "Sb", "Sb", "Al", "Al", "Al", "Al", "Al", "Sb", "Sb", "Sb", "Sb", "Sb", "Mg", "Mg", "Mg", "Mg", "Mg", "Cu", "Cu", "Cu", "Cu", "Cu", "Cu", "Cu", "Mg", "Mg", "Mg", "Mg", "Cu", "Cu", "Cu", "Cu", "Cu", "Cu", "Cu", "Cu", "Mg", "Mg", "Mg", "Mg", "Cu", "Cu", "Cu", "Cu", "Cu", "Cu", "Cu", "Cu", "Mg", "Mg", "Mg", "Mg", "Cu", "Cu", "Cu", "Cu", "Cu", "Cu", "Cu", "Cu", "Mg", "Mg", "Mg", "Mg", "Cu", "Cu", "Cu", "Cu", "Cu", "Cu", "Cu", "Cu", "Mg", "Mg", "Mg", "Mg", "Cu", "Cu", "Cu", "Cu", "Cu", "Cu", "Cu", "Cu", "Mg", "Mg", "Mg", "Mg"], "cartesian_positions_angstrom": [[-3.372, 6.489, -17.204], [-1.189, 10.783, -17.207], [-5.636, 7.565, -17.161], [-3.362, 11.956, -17.174], [3.12, 8.555, -17.13], [0.941, 9.627, -17.102], [-1.267, 5.285, -17.089], [0.966, 4.285, -17.082], [-3.272, 9.152, -16.471], [-1.332, 2.534, -16.438], [0.952, 6.916, -16.325], [-5.568, 5.002, -16.303], [-7.429, 6.9, -15.528], [-5.018, 11.193, -15.534], [-3.933, 2.687, -15.524], [-1.746, 7.039, -15.428], [-3.017, 4.894, -15.358], [-8.396, 4.727, -15.314], [-0.673, 9.191, -15.161], [-2.241, 11.468, -14.807], [-5.749, 8.75, -14.725], [-0.351, 4.588, -14.623], [2.072, 9.054, -14.509], [-4.303, 6.402, -13.448], [-2.591, 8.724, -13.362], [0.008, 2.052, -13.266], [0.046, 6.978, -13.254], [-4.35, 2.242, -13.07], [-4.486, 10.989, -13.047], [-6.472, 6.476, -11.745], [-2.194, 6.447, -11.662], [-2.13, 2.154, -11.573], [-2.187, 11.017, -11.488], [2.097, 6.618, -11.475], [-6.574, 8.674, -10.145], [-2.223, 8.697, -10.098], [-2.135, 4.342, -10.051], [-6.546, 4.446, -9.999], [2.187, 8.778, -9.954], [-4.409, 8.734, -8.542], [-0.045, 8.747, -8.491], [0.046, 4.357, -8.502], [-4.34, 4.381, -8.49], [-8.727, 4.379, -8.437], [-4.377, 2.192, -6.963], [-4.367, 6.569, -6.97], [-4.369, 10.901, -6.969], [0.002, 2.201, -6.941], [0.003, 6.549, -6.974], [2.185, 6.555, -5.408], [-2.185, 2.185, -5.408], [-2.185, 6.555, -5.408], [-2.185, 10.925, -5.408], [-6.555, 6.555, -5.408], [2.185, 8.74, -3.863], [-2.185, 4.37, -3.863], [-2.185, 8.74, -3.863], [-6.555, 4.37, -3.863], [2.185, 4.37, -3.863], [-4.37, 8.74, -2.318], [0.0, 0.0, -2.318], [0.0, 4.37, -2.318], [0.0, 8.74, -2.318], [-4.37, 4.37, -2.318], [-4.37, 10.925, -0.772], [0.0, 2.185, -0.772], [0.0, 6.555, -0.772], [-4.37, 2.185, -0.772], [-4.37, 6.555, -0.772], [-2.185, 6.555, 0.772], [-2.185, 10.925, 0.772], [-6.555, 6.555, 0.772], [2.185, 6.555, 0.772], [-2.185, 2.185, 0.772], [-2.185, 8.74, 2.318], [-6.555, 4.37, 2.318], [2.185, 4.37, 2.318], [2.185, 8.74, 2.318], [-2.185, 4.37, 2.318], [0.0, 4.37, 3.863], [0.0, 8.74, 3.863], [-4.37, 4.37, 3.863], [-4.37, 8.74, 3.863], [-4.37, 13.11, 3.863], [0.0, 6.555, 5.408], [-4.37, 2.185, 5.408], [-4.37, 6.555, 5.408], [-4.37, 10.925, 5.408], [0.0, 2.185, 5.408], [-6.558, 6.458, 6.937], [2.179, 6.526, 6.914], [-2.178, 2.267, 6.906], [-2.185, 6.608, 6.973], [-2.191, 10.912, 6.978], [2.24, 8.781, 8.353], [2.173, 4.306, 8.413], [-2.198, 4.418, 8.498], [-6.528, 4.313, 8.569], [-2.246, 8.763, 8.639], [0.142, 8.917, 9.94], [0.023, 4.343, 9.963], [-4.419, 13.043, 10.01], [-4.321, 4.454, 10.106], [-4.577, 8.698, 10.147], [0.472, 6.64, 11.374], [-0.081, 2.114, 11.537], [-4.779, 10.937, 11.698], [-4.193, 2.292, 11.736], [-4.46, 6.524, 11.786], [-2.041, 7.879, 11.805], [2.086, 9.091, 12.976], [-2.333, 10.983, 13.127], [-0.272, 4.603, 13.219], [-6.632, 5.46, 13.318], [1.987, 6.386, 13.67], [-2.416, 2.978, 13.786], [-0.298, 7.378, 13.84], [-4.567, 3.966, 13.925], [-4.609, 9.641, 13.984], [-0.166, 1.974, 14.047], [-2.353, 8.536, 14.22], [-2.64, 5.859, 14.636], [-4.612, 12.34, 14.877], [-0.175, 10.066, 14.891], [-6.731, 8.063, 14.929], [-6.322, 3.627, 15.526], [1.425, 7.96, 15.567], [0.348, 5.789, 15.606], [-0.864, 3.654, 15.633], [-1.874, 1.408, 15.65], [-5.196, 5.752, 15.646], [-4.138, 8.011, 15.738], [-3.021, 10.2, 15.749], [-7.908, 5.821, 16.54], [-3.52, 3.623, 16.497], [-5.718, 10.209, 16.579], [-1.322, 7.9, 16.573], [-3.544, 6.337, 17.389], [-5.751, 7.4, 17.432], [0.812, 4.177, 17.417], [-1.344, 5.266, 17.391], [-1.336, 10.75, 17.392], [-3.514, 11.867, 17.427], [3.004, 8.52, 17.422], [0.842, 9.605, 17.393], [-3.523, 9.085, 18.302], [0.847, 6.892, 18.295], [-5.726, 4.702, 18.266], [-1.367, 2.527, 18.273], [-4.077, 2.524, 19.143], [-2.988, 4.709, 19.144], [-8.472, 4.725, 19.174], [-7.39, 6.906, 19.168], [-1.895, 6.895, 19.154], [-0.793, 9.082, 19.15], [-6.268, 9.079, 19.159], [-5.168, 11.271, 19.169], [-2.442, 11.278, 20.038], [1.923, 9.08, 20.042], [-4.628, 6.892, 20.017], [-0.266, 4.706, 20.034], [-2.452, 3.057, 20.904], [-4.633, 4.163, 20.896], [-6.814, 5.271, 20.897], [-0.275, 1.974, 20.924], [-0.261, 7.435, 20.92], [-2.434, 8.55, 20.9], [-4.622, 9.641, 20.911], [1.924, 6.351, 20.916], [-2.437, 5.802, 21.774], [-6.817, 7.988, 21.78], [-0.256, 10.167, 21.784], [-4.638, 12.373, 21.793], [1.371, 7.983, 22.683], [-1.917, 1.417, 22.698], [-2.983, 10.202, 22.664], [-6.285, 3.65, 22.648], [-0.816, 3.608, 22.652], [0.272, 5.772, 22.662], [-5.155, 5.834, 22.621], [-4.067, 8.004, 22.632], [-1.404, 8.014, 23.536], [-5.741, 10.159, 23.508], [-3.475, 3.593, 23.494], [-7.89, 5.8, 23.53]]}, "structure_relaxed_in_r2scan": {"lattice_angstrom": [[4.37, 8.74, 0.0], [-8.74, 4.37, 0.0], [2.053, 4.297, 41.619]], "species": ["Cu", "Cu", "Cu", "Cu", "Cu", "Cu", "Cu", "Cu", "Mg", "Mg", "Mg", "Mg", "Cu", "Cu", "Cu", "Cu", "Cu", "Cu", "Cu", "Mg", "Mg", "Mg", "Mg", "Sb", "Mg", "Sb", "Sb", "Sb", "Sb", "Al", "Al", "Al", "Al", "Al", "Sb", "Sb", "Sb", "Sb", "Sb", "Al", "Al", "Al", "Al", "Al", "Sb", "Sb", "Sb", "Sb", "Sb", "Al", "Al", "Al", "Al", "Al", "Sb", "Sb", "Sb", "Sb", "Sb", "Al", "Al", "Al", "Al", "Al", "Sb", "Sb", "Sb", "Sb", "Sb", "Al", "Al", "Al", "Al", "Al", "Sb", "Sb", "Sb", "Sb", "Sb", "Al", "Al", "Al", "Al", "Al", "Sb", "Sb", "Sb", "Sb", "Sb", "Al", "Al", "Al", "Al", "Al", "Sb", "Sb", "Sb", "Sb", "Sb", "Al", "Al", "Al", "Al", "Al", "Sb", "Sb", "Sb", "Sb", "Sb", "Mg", "Mg", "Mg", "Mg", "Mg", "Cu", "Cu", "Cu", "Cu", "Cu", "Cu", "Cu", "Mg", "Mg", "Mg", "Mg", "Cu", "Cu", "Cu", "Cu", "Cu", "Cu", "Cu", "Cu", "Mg", "Mg", "Mg", "Mg", "Cu", "Cu", "Cu", "Cu", "Cu", "Cu", "Cu", "Cu", "Mg", "Mg", "Mg", "Mg", "Cu", "Cu", "Cu", "Cu", "Cu", "Cu", "Cu", "Cu", "Mg", "Mg", "Mg", "Mg", "Cu", "Cu", "Cu", "Cu", "Cu", "Cu", "Cu", "Cu", "Mg", "Mg", "Mg", "Mg", "Cu", "Cu", "Cu", "Cu", "Cu", "Cu", "Cu", "Cu", "Mg", "Mg", "Mg", "Mg"], "cartesian_positions_angstrom": [[-3.362, 6.477, -17.224], [-1.188, 10.795, -17.219], [-5.627, 7.558, -17.176], [-3.368, 11.948, -17.2], [3.125, 8.57, -17.138], [0.937, 9.632, -17.117], [-1.253, 5.291, -17.109], [0.972, 4.275, -17.1], [-3.264, 9.145, -16.465], [-1.329, 2.527, -16.444], [0.977, 6.92, -16.314], [-5.564, 4.995, -16.296], [-7.41, 6.897, -15.534], [-5.005, 11.219, -15.523], [-3.926, 2.682, -15.524], [-1.72, 7.04, -15.455], [-2.983, 4.884, -15.386], [-8.405, 4.742, -15.325], [-0.695, 9.211, -15.216], [-2.26, 11.464, -14.818], [-5.779, 8.793, -14.757], [-0.35, 4.586, -14.623], [2.05, 9.069, -14.525], [-4.305, 6.409, -13.46], [-2.605, 8.727, -13.411], [0.025, 2.069, -13.255], [0.053, 6.943, -13.226], [-4.383, 2.257, -13.057], [-4.476, 11.004, -13.009], [-6.458, 6.478, -11.739], [-2.194, 6.452, -11.663], [-2.135, 2.156, -11.596], [-2.189, 10.999, -11.465], [2.096, 6.586, -11.471], [-6.575, 8.662, -10.109], [-2.213, 8.688, -10.062], [-2.15, 4.337, -10.047], [-6.553, 4.441, -9.981], [2.189, 8.771, -9.965], [-4.405, 8.734, -8.528], [-0.026, 8.745, -8.49], [0.028, 4.354, -8.502], [-4.346, 4.377, -8.489], [-8.736, 4.383, -8.445], [-4.376, 2.19, -6.95], [-4.367, 6.566, -6.953], [-4.371, 10.907, -6.955], [-0.001, 2.198, -6.927], [0.003, 6.548, -6.959], [2.185, 6.555, -5.408], [-2.185, 2.185, -5.408], [-2.185, 6.555, -5.408], [-2.185, 10.925, -5.408], [-6.555, 6.555, -5.408], [2.185, 8.74, -3.863], [-2.185, 4.37, -3.863], [-2.185, 8.74, -3.863], [-6.555, 4.37, -3.863], [2.185, 4.37, -3.863], [-4.37, 8.74, -2.318], [0.0, 0.0, -2.318], [0.0, 4.37, -2.318], [0.0, 8.74, -2.318], [-4.37, 4.37, -2.318], [-4.37, 10.925, -0.772], [0.0, 2.185, -0.772], [0.0, 6.555, -0.772], [-4.37, 2.185, -0.772], [-4.37, 6.555, -0.772], [-2.185, 6.555, 0.772], [-2.185, 10.925, 0.772], [-6.555, 6.555, 0.772], [2.185, 6.555, 0.772], [-2.185, 2.185, 0.772], [-2.185, 8.74, 2.318], [-6.555, 4.37, 2.318], [2.185, 4.37, 2.318], [2.185, 8.74, 2.318], [-2.185, 4.37, 2.318], [0.0, 4.37, 3.863], [0.0, 8.74, 3.863], [-4.37, 4.37, 3.863], [-4.37, 8.74, 3.863], [-4.37, 13.11, 3.863], [0.0, 6.555, 5.408], [-4.37, 2.185, 5.408], [-4.37, 6.555, 5.408], [-4.37, 10.925, 5.408], [0.0, 2.185, 5.408], [-6.556, 6.481, 6.945], [2.178, 6.546, 6.921], [-2.177, 2.238, 6.912], [-2.185, 6.602, 6.977], [-2.191, 10.917, 6.977], [2.218, 8.777, 8.382], [2.162, 4.329, 8.404], [-2.198, 4.4, 8.472], [-6.532, 4.323, 8.547], [-2.267, 8.764, 8.616], [0.092, 8.916, 9.956], [0.006, 4.346, 9.956], [-4.406, 13.049, 10.016], [-4.316, 4.442, 10.088], [-4.593, 8.709, 10.154], [0.462, 6.633, 11.356], [-0.085, 2.126, 11.515], [-4.722, 10.947, 11.702], [-4.201, 2.292, 11.726], [-4.51, 6.518, 11.745], [-2.06, 7.794, 11.864], [2.105, 9.1, 12.961], [-2.314, 10.975, 13.125], [-0.292, 4.616, 13.221], [-6.649, 5.435, 13.313], [1.993, 6.388, 13.657], [-2.423, 2.992, 13.799], [-0.295, 7.372, 13.861], [-4.577, 3.973, 13.924], [-4.6, 9.653, 13.999], [-0.168, 1.983, 14.036], [-2.342, 8.545, 14.232], [-2.63, 5.862, 14.652], [-4.61, 12.356, 14.861], [-0.161, 10.052, 14.878], [-6.724, 8.07, 14.892], [-6.312, 3.629, 15.538], [1.443, 7.955, 15.559], [0.353, 5.785, 15.609], [-0.854, 3.645, 15.642], [-1.877, 1.408, 15.646], [-5.196, 5.759, 15.648], [-4.122, 8.021, 15.761], [-3.009, 10.205, 15.756], [-7.907, 5.829, 16.538], [-3.514, 3.614, 16.495], [-5.712, 10.21, 16.568], [-1.316, 7.899, 16.578], [-3.541, 6.329, 17.398], [-5.747, 7.409, 17.439], [0.823, 4.187, 17.427], [-1.335, 5.243, 17.415], [-1.322, 10.747, 17.403], [-3.514, 11.861, 17.436], [3.014, 8.52, 17.428], [0.852, 9.602, 17.398], [-3.51, 9.091, 18.316], [0.854, 6.896, 18.312], [-5.728, 4.696, 18.274], [-1.362, 2.52, 18.294], [-4.068, 2.513, 19.167], [-2.987, 4.708, 19.157], [-8.473, 4.722, 19.191], [-7.391, 6.9, 19.178], [-1.881, 6.886, 19.162], [-0.767, 9.074, 19.167], [-6.262, 9.074, 19.169], [-5.167, 11.277, 19.192], [-2.435, 11.277, 20.054], [1.933, 9.08, 20.059], [-4.622, 6.885, 20.025], [-0.26, 4.704, 20.044], [-2.442, 3.065, 20.923], [-4.636, 4.159, 20.916], [-6.812, 5.267, 20.911], [-0.272, 1.976, 20.951], [-0.256, 7.428, 20.942], [-2.429, 8.547, 20.906], [-4.609, 9.647, 20.923], [1.924, 6.347, 20.931], [-2.43, 5.804, 21.79], [-6.823, 7.987, 21.789], [-0.249, 10.165, 21.8], [-4.631, 12.378, 21.812], [1.376, 7.988, 22.7], [-1.909, 1.418, 22.722], [-2.983, 10.194, 22.689], [-6.28, 3.65, 22.682], [-0.806, 3.61, 22.678], [0.27, 5.77, 22.682], [-5.151, 5.835, 22.641], [-4.077, 7.999, 22.636], [-1.4, 8.013, 23.563], [-5.74, 10.161, 23.54], [-3.462, 3.596, 23.534], [-7.88, 5.807, 23.57]]}}], "notes_on_the_results": {"notes": ["in cell 1 the two interfaces together are rich in the semiconductor's anions, as the search could choose among a face's endings and add atoms; a real contact with fewer to draw on could have another barrier", "the search could add or remove atoms at the chemical potentials given, as if from a reservoir, and the interface energy includes what that gained; had the two crystals been their only source, with pure elements left over, the same cells would give 0.97 J/m², or less if those elements reacted in turn"]}, "run_times": ["structure search with the learned potential PET-MAD (185 atoms): 1,263 s on 16 vCPUs (AMD EPYC).", "r²SCAN relaxation in our DFT code (185 atoms): 258 s on 16 vCPUs (AMD EPYC).", "r²SCAN single point in our DFT code (185 atoms): 1,266 s on 60 vCPUs (Intel Xeon)."]}